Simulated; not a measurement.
{"formula": "TiNb3O6", "space_group": "R-3", "property": "Seebeck coefficient against doping and temperature", "of": {"carriers": "electrons"}, "method": {"name": "Boltzmann equation at a constant relaxation time, on HSE06's bands with spin–orbit coupling, as our own script fitted them to its levels and r²SCAN's", "program": "The DFT code and BoltzTraP2 26.3.1", "known_error": "In our tests on 16 doped crystals with gaps under 1 eV in r²SCAN, it missed 66 measured coefficients by 20 μV/K in the median, and nine in ten by under 70."}, "notes": ["BoltzTraP2 interpolated the bands from 112 k-points that symmetry leaves distinct, and misses further points near the edges by about 1 meV.", "Each mass is that of one parabolic band with as many electrons and the same conductivity or Seebeck coefficient. Those are of the electrons alone, and count the undoped crystal's own among them.", "The values without an axis are for grains of all orientations side by side.", "While one sign of carrier conducts, the coefficient depends on how the relaxation time changes with energy, and not on its length. The second set of values has scattering in proportion to the density of states, which in doped crystals missed measurements by more, nearly always falling short, and sometimes had the wrong sign.", "The highest power factor is sought among the dopings of 10¹⁷ to 10²¹ per cm³ that give the coefficient the carriers' own sign, and leave the Fermi level within 0.5 eV of the gap.", "Doping only moves the Fermi level in the static crystal's bands, which is crude at 10²¹ per cm³. Phonon drag and polarons are left out, and whether the crystal can be so doped or so heated isn't calculated.", "The remaining notes are on the crystal's structure and ground state.", "In our tests on oxides, the gap in r²SCAN with a U missed measured ones by 0.5 eV on average, and was about as often too wide as too narrow."], "caution": "Some of these results are doubtful; see the notes after them.", "values": {"net_doping_per_cm3": [1e+18, 1e+19, 1e+20, 1e+21], "seebeck_coefficient_microvolt_per_K": {"300 K": [-694, -496, -300, -119], "600 K": [-753, -554, -356, -156], "900 K": [-662, -571, -374, -170]}, "seebeck_coefficient_with_scattering_by_density_of_states_microvolt_per_K": {"300 K": [-636, -438, -245, -96], "600 K": [-738, -540, -344, -160], "900 K": [-625, -574, -378, -181]}, "seebeck_coefficient_by_axis_microvolt_per_K": {"a": {"300 K": [-687, -489, -293, -114], "600 K": [-749, -551, -353, -154], "900 K": [-625, -570, -373, -170]}, "c": {"300 K": [-716, -517, -321, -133], "600 K": [-762, -563, -364, -161], "900 K": [-755, -575, -376, -170]}}, "conductivity_over_relaxation_time_1e18_per_ohm_m_s": {"300 K": [0.0094, 0.094, 0.91, 7.3], "600 K": [0.0065, 0.065, 0.64, 5.6], "900 K": [0.0056, 0.051, 0.5, 4.5]}, "conductivity_over_relaxation_time_by_axis_1e18_per_ohm_m_s": {"a": {"300 K": [0.011, 0.1, 1.0, 7.7], "600 K": [0.0069, 0.069, 0.68, 5.9], "900 K": [0.0061, 0.054, 0.53, 4.7]}, "c": {"300 K": [0.0073, 0.073, 0.72, 6.5], "600 K": [0.0057, 0.057, 0.56, 5.1], "900 K": [0.0048, 0.045, 0.45, 4.1]}}, "undoped_seebeck_coefficient_microvolt_per_K": {"900 K": 183}, "undoped_seebeck_coefficient_with_scattering_by_density_of_states_microvolt_per_K": {"900 K": 311}, "undoped_seebeck_coefficient_by_axis_microvolt_per_K": {"a": {"900 K": 312}, "c": {"900 K": -599}}, "undoped_conductivity_over_relaxation_time_1e18_per_ohm_m_s": {"900 K": 0.0027}, "undoped_conductivity_over_relaxation_time_by_axis_1e18_per_ohm_m_s": {"a": {"900 K": 0.0035}, "c": {"900 K": 0.0012}}, "undoped_carriers_of_each_sign_per_cm3": {"900 K": 2.1e+17}, "fermi_level_above_the_conduction_band_bottom_eV": {"300 K": [-0.15, -0.09, -0.03, 0.05], "600 K": [-0.36, -0.24, -0.12, 0.02], "900 K": [-0.57, -0.4, -0.22, -0.02]}, "conductivity_mass_in_electron_masses": {"300 K": [3.0, 3.0, 3.1, 3.9], "600 K": [4.3, 4.3, 4.4, 5.0], "900 K": [5.5, 5.5, 5.6, 6.2]}, "seebeck_mass_in_electron_masses": {"300 K": [4.7, 4.7, 4.7, 4.5], "600 K": [3.7, 3.7, 3.7, 3.2], "900 K": [2.9, 2.9, 2.8, 2.5]}, "highest_power_factor_over_relaxation_time_1e10_W_per_m_K2_s": {"300 K": 12, "600 K": 15, "900 K": 13}, "doping_at_that_power_factor_per_cm3": {"300 K": 5e+20, "600 K": 7e+20, "900 K": 7e+20}, "seebeck_coefficient_at_that_power_factor_microvolt_per_K": {"300 K": -174, "600 K": -190, "900 K": -198}, "gap_of_these_bands_eV": 1.36}, "structure": {"cell": {"a": 7.933, "c": 14.421}, "sites": [["Ti", "6c", 0, 0, 0.2266], ["Nb", "18f", 0.0215, 0.2169, 0.4223], ["O", "18f", 0.0271, 0.2063, 0.6732], ["O", "18f", 0.0768, 0.2377, 0.1666]], "relaxed_in": "r²SCAN+U (U = 1.4 eV on Ti)", "starting_structure": "a calculated one from the Materials Project"}, "ground_state": {"method": "r²SCAN+U", "program": "dft", "energy_above_hull_meV_per_atom": 0, "magnetic_order": "none"}, "notes_on_the_results": {"notes": ["The bands are r²SCAN's, corrected by a fit to HSE06's own levels at 36 k-points. Near the edges the fit misses a point that is left out of it by about 4 meV, on average.", "The bands have a gap of 1.36 eV, against a gap of 0.72 eV in r²SCAN with spin–orbit coupling.", "Within 0.3 eV of their bottom, the conduction bands have minima at the zone-boundary point k = (0, 0.5, 1) (3 valleys). Here k is in the reciprocal axes of the conventional cell. Valleys with a barrier of under 15 meV between them count as one.", "The undoped crystal's own electrons and holes change the coefficient by 10 μV/K or more up to 10¹⁸ per cm³ at 900 K, and the second set's often at heavier doping and lower temperature too. Those values hang on the gap, and on giving electrons and holes the same relaxation time.", "The undoped values hang on the gap, and the coefficient above all on the assumption that electrons and holes have the same relaxation time. At 300 and 600 K the gap is too wide for the sums to give them."]}, "run_times": {"this_property": ["r²SCAN single point (20 atoms, 50 k-points): 9 s on 4 vCPUs (AMD EPYC).", "r²SCAN single point (20 atoms, 162 k-points): 4 s on 16 vCPUs (AMD EPYC).", "r²SCAN single point with band energies, 2 runs (20 atoms, 80 k-points): 5 s (bands at 34 k-points) and 16 s (bands at 104 k-points) on 16 vCPUs.", "r²SCAN+SOC single point with band energies, 5 runs (20 atoms, 80 k-points): from 35 s (bands at 15 k-points) to 90 s (bands at 6 k-points) on 16 vCPUs (AMD EPYC), summing to 5.8 min.", "Gaussian-process model of a hybrid's correction to the bands, 3 runs: 1 s each on 4 vCPUs (Intel Xeon), summing to 3 s.", "HSE06+SOC single point with band energies, 5 runs (20 atoms, 3×3×3 k-mesh, bands at 6 k-points, light settings): 2.5 to 5.7 min each on 32 vCPUs, summing to 19 min.", "BoltzTraP2, band interpolation and Boltzmann transport (20 atoms, 13 bands, 112 irreducible k-points): 4 s on 4 vCPUs (Intel Xeon).", "BoltzTraP2, band interpolation and search for valleys (20 atoms, 13 bands, 112 irreducible k-points): 2 s on 4 vCPUs (Intel Xeon).", "Together these used 12 vCPU-hours."]}}